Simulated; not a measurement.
{"property": "adsorption energy", "adsorbate": "Hhfac", "adsorbate_name": "hexafluoroacetylacetone (enol)", "adsorbate_formula": "C5H2F6O2", "surface": "bare monoclinic ZrO₂(-111)", "series": ["Adsorption of the β-diketones on bare monoclinic ZrO₂(-111), changing the end groups", "Adsorption of Hhfac on bare oxides, changing the oxide", "Adsorption of Hhfac on monoclinic ZrO₂(-111), changing how the surface is ended"], "definition": "The energy of the slab with one adsorbate, less those of the relaxed clean slab and the free adsorbate, so that a negative one means binding. It has no zero-point, thermal or spin–orbit term.", "method": "Plane-wave PAW DFT, with a dipole correction and Gaussian smearing of 0.01 eV, extrapolated to none. r²SCAN+rVV10 relaxed the slabs at a cutoff of 570 eV with the Γ point. rev-vdW-DF2, RPBE-D3, HSE06-D3 and ωB97M-V are self-consistent single points on those structures, at 510 eV (570 for ωB97M-V). D3 is the dftd3 library's, with zero damping for RPBE and Becke–Johnson damping for HSE06. The free adsorbate is in a box, at Γ, relaxed from a conformer that the learned potential OrbMol chose. The DFT code's cutoffs are the middle of a smooth edge, and its single points have its search for lower electronic states. The slab's runs have no spin, and that with the adsorbate was tested for a magnetic state.", "slab": "The slab was cut from the bulk crystal, with 3 trilayers, of which the lowest is held. Its back is bare and relaxed. Its cell has 72 O and 36 Zr, and one adsorbate on one side, which is 0.75 per nm².", "search": "The learned potential PET-MAD with D3 and another learned potential proposed poses from 240 starts and 48 further moves. DFT took a few steps in 13 trials, and went on to relax 6. The search was for the whole molecule, and didn't look for its reactions, whose products may lie much lower. Starts were put in contact, so a barrier may lie between the gas and a structure here.", "known_errors": "Against 25 measured energies of small molecules on bare MgO, TiO₂ and ZnO, r²SCAN+rVV10 passed our check. It missed them by 0.12 eV on average (20% of their mean), always binding too strongly, and changes between like cases by 0.08 eV (23%). The other methods' errors in the energies were 9% in rev-vdW-DF2, 17% in RPBE-D3, 24% in HSE06-D3 and 19% in ωB97M-V. None of those adsorbates had F, so this case counts as unchecked. In 76 adsorptions of molecules on silicon and, less often, its oxide and nitride, mostly weak ones, the mean differences from our values corrected to CCSD(T) were 8% (0.05 eV) for r²SCAN+rVV10, 10% for rev-vdW-DF2, 12% for ωB97M-V, 15% for RPBE-D3 and 17% for HSE06-D3. In 70 random cases, two searches that were at least as thorough as this one differed by over 0.05 eV in five (by up to 1.2 eV, or about 50%), and in a sixth only one of them found a minimum with the molecule whole. So a lower structure is missed in a few per cent or more. In 25 cases, 1.3 to 2 times the area moved the energy by 0.02 eV on average (1%), and 0.19 at most. In 27 cases on nine crystalline faces, a slab half as thick again moved it by 0.01 eV on average (1%) and 0.08 at most, but on rutile TiO₂(110) the thickness moved it by up to 0.3 eV (12%).", "adsorption_energy_eV": {"r²SCAN+rVV10": -2.46, "rev-vdW-DF2": -1.94, "RPBE-D3": -1.39, "HSE06-D3": -2.48, "ωB97M-V": -2.74}, "agreement": "The 5 functionals agree on the sign. They span 1.35 eV, or 55% of r²SCAN+rVV10's value.", "lower_product_from_another_start": {"about": "So in r²SCAN+rVV10 the whole adsorbate is at best metastable. The barrier to this wasn't calculated and may be high, and other products may lie lower.", "binding": "It is split into C5HF6O2 (bonded to the surface's Zr) and H (bonded to the surface's O). Within the adsorbate 1 O–H bond opened.", "energy_from_the_same_zero_eV": {"r²SCAN+rVV10": -2.81, "rev-vdW-DF2": -2.31, "RPBE-D3": -1.95, "HSE06-D3": -2.67, "ωB97M-V": -2.96}}, "log10_of_the_desorption_rate_per_s": {"about": "Only an estimate, which takes the binding energy for the barrier. Its prefactor of 1e16 per second is assumed, and could be off by two or three powers of ten. Each 0.1 eV of error in the energy is about another, and r²SCAN+rVV10 mostly binds too strongly, so the true rate is probably higher, and may lie outside the range. A reaction may come first.", "150 °C": {"r²SCAN+rVV10": -13, "range_over_the_functionals": [-17, -1]}, "300 °C": {"r²SCAN+rVV10": -6, "range_over_the_functionals": [-8, 4]}}, "in_r²SCAN+rVV10": {"geometry": {"about": "A bond here is a distance within 0.4 Å of the sum of two covalent radii, or 0.3 Å with H.", "binding": "2 of its O are each bonded to 1 Zr of the surface; 1 of its C is bonded to 1 O of the surface; 1 of its F is bonded to 1 Zr of the surface.", "bonds_to_the_surface": {"adsorbate O (which had bonds to 1 C) to surface Zr (which had bonds to 6 O)": {"ang": [2.13], "bond_index_ICOBI": [0.53]}, "adsorbate C (which had bonds to 2 C and 1 O) to surface O (which had bonds to 2 Zr)": {"ang": [1.39], "bond_index_ICOBI": [0.96]}, "adsorbate O (which had bonds to 1 C and 1 H) to surface Zr (which had bonds to 6 O)": {"ang": [2.49], "bond_index_ICOBI": [0.25]}, "adsorbate F (which had bonds to 1 C) to surface Zr (which had bonds to 6 O)": {"ang": [2.48], "bond_index_ICOBI": [0.15]}}, "height_of_its_lowest_O_over_the_outermost_O_ang": 1.01, "its_most_changed_bonds_free_and_adsorbed_ang": {"C–C": [[1.363, 1.497], [1.428, 1.346], [1.518, 1.546], [1.541, 1.518]], "C–O": [[1.307, 1.44], [1.233, 1.3]], "C–F": [[1.345, 1.416], [1.345, 1.327], [1.338, 1.345], [1.338, 1.343]]}, "largest_move_in_the_slab_but_for_H_ang": {"Zr": 0.2}, "shortest_distance_to_its_periodic_images_ang": 6.26}, "parts_of_the_energy_eV": {"straining_the_slab": 1.66, "straining_the_adsorbate": 2.43, "between_its_periodic_images_without_the_slab": 0.0, "joining_the_two_in_those_shapes": -6.55}, "rVV10's_term_within_the_whole_eV": -0.68, "bader_charges_e": {"net_on_the_adsorbate's_atoms": -0.24, "at_its_closest_bonds_before_and_after": {"adsorbate O (which had bonds to 1 C)": [-1.15, -1.27], "adsorbate C (which had bonds to 2 C and 1 O)": [0.7, 1.09], "surface O (which had bonds to 2 Zr)": [-1.21, -1.26], "adsorbate O (which had bonds to 1 C and 1 H)": [-1.16, -1.15]}}, "dipole_of_the_free_adsorbate_debye": 0.79, "shift_of_the_vacuum_level_on_adsorption_eV": 0.25, "other_relaxed_structures": [{"binding": "2 of its O are each bonded to 1 Zr of the surface; 1 of its C is bonded to 1 O of the surface; 2 of its F are each bonded to 1 Zr of the surface.", "closest_bonds": ["adsorbate O (which had bonds to 1 C) to surface Zr (which had bonds to 6 O), 2.17 Å", "adsorbate C (which had bonds to 2 C and 1 O) to surface O (which had bonds to 2 Zr), 1.39 Å"], "energy_from_the_same_zero_eV": -2.43}, {"binding": "2 of its O are each bonded to 1 Zr of the surface; 1 of its C is bonded to 1 O of the surface.", "closest_bonds": ["adsorbate O (which had bonds to 1 C and 1 H) to surface Zr (which had bonds to 6 O), 2.27 Å", "adsorbate O (which had bonds to 1 C) to surface Zr (which had bonds to 6 O), 2.32 Å"], "energy_from_the_same_zero_eV": -2.38}], "structure": {"about": "In Å, from the slab's nearest atom, with z along the outward normal.", "cell_ang": [[11.97, 0.0, 0.0], [-4.981, 11.115, 0.0], [0.0, 0.0, 30.0]], "adsorbate": ["O -1.81 -2.76 0.96", "C -0.70 -2.66 1.62", "C 0.01 -1.54 1.88", "C -0.34 -0.19 1.33", "O -1.74 0.15 1.40", "C 0.37 0.90 2.17", "F 0.09 0.79 3.47", "F 0.01 2.13 1.77", "F 1.70 0.80 2.02", "C -0.10 -3.98 2.05", "F 0.69 -3.92 3.11", "F -1.00 -4.93 2.23", "F 0.75 -4.45 1.01", "H 0.92 -1.61 2.46", "H -2.23 -0.67 1.22"], "nearest_atoms_of_the_slab": ["O 0.00 0.00 0.00", "O -2.99 -0.93 -0.64", "Zr -2.33 -3.11 -1.07", "Zr 0.84 -4.35 -1.46", "Zr -1.83 0.91 -0.97", "O 2.80 -4.77 -0.69", "O -0.26 -2.52 -1.28", "O -1.11 -4.89 -1.10", "O -0.44 2.49 -1.05", "O -3.55 -4.73 -0.51", "O 2.79 -0.98 -0.53", "Zr 1.02 -0.96 -1.63", "O -0.86 -7.43 -0.07", "O -2.87 2.76 -0.52", "O 3.37 2.63 -0.60", "O 1.27 -6.35 -2.01", "Zr 1.51 3.04 -1.49", "Zr -4.84 -0.62 -1.51", "Zr -2.39 -6.56 -0.97", "O -0.78 0.05 -2.48", "O -4.36 -2.66 -1.96", "O 2.09 -2.77 -2.22"]}}, "orbital_levels_from_the_vacuum_eV": {"about": "A thin slab's edges differ from a thick crystal's, and may be those of either face. An empty level within 1.2 eV of the vacuum is left out.", "r²SCAN+rVV10": {"clean_slab_over_the_whole_zone": {"highest_filled": -6.85, "lowest_empty": -2.74}, "free_adsorbate": {"highest_filled": -7.6, "lowest_empty": -3.84}, "with_the_adsorbate_on_the_mesh": {"highest_filled": -6.67, "lowest_empty": -2.96, "shares_of_those_on_the_adsorbate": [0.86, 0.0]}}, "HSE06": {"clean_slab_over_the_whole_zone": {"highest_filled": -7.54, "lowest_empty": -2.34}, "free_adsorbate": {"highest_filled": -8.16, "lowest_empty": -3.49}, "with_the_adsorbate_on_the_mesh": {"highest_filled": -7.22, "lowest_empty": -2.59, "shares_of_those_on_the_adsorbate": [0.88, 0.0]}}}, "runs_below": "They are those on the slab with its adsorbate, and any that ran out of memory. The references' had like inputs, and are left out with their warnings. The first steps were stopped after six on purpose, which the DFT code can call a failure.", "run_times": ["relaxations with a learned potential, and not DFT (123 atoms): 28 s on one shared H100.", "search for poses with the learned potential PET-MAD-S 1.6.0 and D3 (123 atoms): 1,869 s on 16 vCPUs (AMD EPYC).", "r²SCAN+rVV10 first steps from several poses in the DFT code, 4 runs (123 atoms): 229 to 596 s each on 8 vCPUs (AMD EPYC).", "r²SCAN+rVV10 relaxation, 6 runs (123 atoms): 127 to 387 s each on 8 vCPUs (AMD EPYC).", "r²SCAN+rVV10 single point, 4 runs (123 atoms): 286 to 615 s each on 8 vCPUs (AMD EPYC).", "rev-vdW-DF2 and RPBE single points, 2 runs (123 atoms): 46 to 65 s each on 8 vCPUs (AMD EPYC).", "HSE06 single point, 2 runs (123 atoms): 19 to 23 s each on one H200.", "ωB97M-V single point, 2 runs (123 atoms): 26 to 35 s each on one H200."]}